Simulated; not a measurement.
{"title": "SiCl₂(g) + H* → SiHCl₂*, at a surface Si atom on H-covered Si(001)-2×1, with one C atom just under the site", "sort": "insertion in a surface bond", "process": "epitaxy on Si from the vapour, or its doping, pretreatment or contamination", "equation": "SiCl₂(g) + H* → SiHCl₂*", "surface": "H-covered Si(001)-2×1, with one C atom just under the site: rows of dimers, eight to a cell. Each dangling bond bears H. The site is a surface Si atom. In the equation, * marks a group on the surface.", "molecules": ["dichlorosilylene"], "series": [{"series": "insertion in a surface bond, as a guest atom changes (reaction: SiCl₂(g) + H* → SiHCl₂*; crystal: Si; face: (001)-2×1; cover of the other sites: H; at a surface Si atom)", "what_changes": "a guest atom", "here": "with one C atom just under the site"}, {"series": "insertion in a surface bond, as the reaction changes (crystal: Si; face: (001)-2×1; cover of the other sites: H; a guest atom: with one C atom just under the site; at a surface Si atom)", "what_changes": "the reaction", "here": "SiCl₂(g) + H* → SiHCl₂*"}], "method": {"slab": "The slab has 7 atomic layers, and was built at the bulk's r²SCAN+rVV10 lattice constants. Its lowest two layers are held, as is the underside's ending of H. The top's reconstruction and cover were chosen, and weren't tested against others. For this record DFT relaxed all but the 64 held atoms of the slab's 160 (Si₁₁₁CH₄₈), in a periodic cell of 15.37 by 15.37 Å at 90° (2.36 nm²) that is 25 Å high.", "dft": "Plane-wave PAW DFT in our DFT code, with a cutoff of 510 eV (around which the plane waves fade out), the single k-point (0.25, 0.25), Gaussian smearing of 0.02 eV and a dipole correction. Each gas is one molecule in a box, at the same cutoff. Structures were converged on r²SCAN+rVV10's own forces, to 0.03 eV/Å unless a doubt says otherwise, by our optimiser, in which a learned potential only chooses the next point. Each energy is then a single point with a search for lower electronic states, magnetic ones included. The values in HSE06-D3(BJ), rev-vdW-DF2, RPBE and ωB97M-V are such single points on r²SCAN+rVV10's structures, and not those methods' own minima or saddles. RPBE has no dispersion term, so can put a state that dispersion binds, as it does a large adsorbed molecule, far too high.", "search": "Paths were searched with the potential PET-MAD (PET-MAD-S 1.6, learned from r²SCAN without spin), with D3(BJ) added. From 1 choice of reacting atoms it relaxed 121 poses with the bonds half made, tried to climb from 17 of them to saddles, and drove the bonds from 10 other starts, and found 25 paths, repeats included. 3 of the lowest paths were then tried in DFT. The record gives one that runs downhill from the gas if there is one, and otherwise the lowest, preferring those without side reactions. Each saddle has a negative curvature in DFT, and was followed down on both sides. A lower path, or another reaction altogether, may exist. Any barrier between the gas and the path's start wasn't searched for in DFT.", "zero_point_terms": "They are harmonic, from the vibrations of 9 atoms at and around the reacting bonds, with all the others held. Each is for r²SCAN+rVV10's own states, and needn't suit a method whose value is between others.", "warnings": "The optimiser's points go through the program's interface for dynamics, which can warn of a trajectory's energy whenever the search jumps to an unrelated structure. A real change of electronic state at a given structure shows against its single point, and is then listed as a doubt."}, "known_errors": ["This sort of step hasn't been checked against measurements. Where 17 of our saddles' energies from the gas were set against experiments, mostly for small molecules on silicon and metals, r²SCAN+rVV10 was off by 0.38 eV on average (70% of their mean size), and too low in 16. On the same structures the error was 0.30 eV (55%) in rev-vdW-DF2, 0.28 eV (51%) in RPBE.", "In 94 random steps of this kind, a second search with two to four times the tries found a path more than 0.1 eV lower, or one with no barrier, in 6, where barriers averaged 1.0 eV. Six slower ones hadn't ended, and neither search can find a mechanism that wasn't among its routes.", "On our structures, mostly of non-metals, VASP's single points repeated 133 of r²SCAN+rVV10's barriers to 0.008 eV on average (1% of their mean size), and 159 reaction energies to 0.012 eV (1%). A finer k-mesh moved such values by under 0.01 eV on average (under 1%), and by 0.17 eV at most.", "Energies are electronic ones, extrapolated to no smearing, with no zero-point, thermal or entropy terms and no spin–orbit coupling. They hold for this slab and coverage, and the slab's size wasn't varied for this case."], "reacting_bonds": {"site_and_mechanism": "the Si atom enters the Si–H bond", "bonds_to_form": ["Si161–Si11", "Si161–H159"], "bonds_to_break": ["Si11–H159"]}, "outcome": "One saddle was found on the path.", "values": [{"quantity": "barrier", "definition": "The energy of the saddle less that of the path's start.", "eV": {"r²SCAN+rVV10": 0.4, "HSE06-D3(BJ)": 0.56, "rev-vdW-DF2": 0.5, "RPBE": 0.43, "ωB97M-V": 0.58}, "agreement": "The slab's 4 methods with dispersion span 0.18 eV, or 45% of r²SCAN+rVV10's value.", "zero_point_term_to_add_eV": {"r²SCAN+rVV10": -0.02}}, {"quantity": "saddle's energy from the gas", "definition": "The energy of the saddle less that of the reactants apart. It's negative where the saddle lies below the gas's level.", "eV": {"r²SCAN+rVV10": -0.16, "HSE06-D3(BJ)": -0.31, "rev-vdW-DF2": 0.02, "RPBE": 0.81, "ωB97M-V": 0.12}, "agreement": "The slab's 4 methods with dispersion disagree on the sign, and span 0.43 eV, or 269% of r²SCAN+rVV10's value. RPBE, without dispersion, has the opposite sign to r²SCAN+rVV10.", "zero_point_term_to_add_eV": {"r²SCAN+rVV10": -0.01}}, {"quantity": "reverse barrier", "definition": "The energy of the saddle less that of the path's end.", "eV": {"r²SCAN+rVV10": 1.77, "HSE06-D3(BJ)": 1.77, "rev-vdW-DF2": 1.66, "RPBE": 1.83, "ωB97M-V": 1.85}, "agreement": "The slab's 4 methods with dispersion span 0.19 eV, or 11% of r²SCAN+rVV10's value.", "zero_point_term_to_add_eV": {"r²SCAN+rVV10": -0.07}}, {"quantity": "largest rise", "definition": "Each method's own largest rise from one state to a later one, between the reactants and the products, among the states that it calculated. In r²SCAN+rVV10 it's from the path's start to the saddle.", "eV": {"r²SCAN+rVV10": 0.4, "HSE06-D3(BJ)": 0.56, "rev-vdW-DF2": 0.5, "RPBE": 0.81, "ωB97M-V": 0.58}, "agreement": "The slab's 4 methods with dispersion span 0.18 eV, or 45% of r²SCAN+rVV10's value.", "zero_point_term_to_add_eV": {"r²SCAN+rVV10": -0.02}}, {"quantity": "adsorption energy", "definition": "The energy of the path's start less that of the reactants apart. It's negative where the gas binds, before it reacts. Only places near the reacting sites were searched.", "eV": {"r²SCAN+rVV10": -0.57, "HSE06-D3(BJ)": -0.87, "rev-vdW-DF2": -0.47, "RPBE": 0.38, "ωB97M-V": -0.45}, "agreement": "The slab's 4 methods with dispersion agree on the sign, and span 0.42 eV, or 74% of r²SCAN+rVV10's value. RPBE, without dispersion, has the opposite sign to r²SCAN+rVV10.", "zero_point_term_to_add_eV": {"r²SCAN+rVV10": 0.01}}, {"quantity": "reaction energy", "definition": "The energy of the path's end less that of the reactants apart. It's negative where the step releases energy. The product is the minimum in which this path ends, and may not be the lowest.", "eV": {"r²SCAN+rVV10": -1.94, "HSE06-D3(BJ)": -2.08, "rev-vdW-DF2": -1.64, "RPBE": -1.01, "ωB97M-V": -1.73}, "agreement": "The slab's 4 methods with dispersion agree on the sign, and span 0.44 eV, or 23% of r²SCAN+rVV10's value. RPBE, without dispersion, has the same sign as r²SCAN+rVV10.", "zero_point_term_to_add_eV": {"r²SCAN+rVV10": 0.07}}], "rate_constants": {"about": "log₁₀ of rates in s⁻¹ over one saddle at one site, by harmonic transition-state theory. Each takes its method's energies, and r²SCAN+rVV10's quantum vibrations of the atoms that the zero-point terms cover, with those under 50 cm⁻¹ raised to that. The spread is that of the methods with dispersion. It isn't the whole error, since tunnelling, other paths, anharmonic motion and the other atoms' entropy are left out. None is given where a barrier is too low for the theory, or from a molecule that the method binds by under 3kT. They haven't been checked against measurements, and aren't rates of growth or etching.", "tables": [{"of": "From the gas over the saddle. It's for a free site and an ideal gas at 1 Torr, and holds while adsorbed molecules mostly desorb again. None is given where they would mostly fill the site.", "rates": [{"celsius": 400, "log10_per_second": {"r²SCAN+rVV10": 1.9, "HSE06-D3(BJ)": 3.0, "rev-vdW-DF2": 0.5, "RPBE": -5.4, "ωB97M-V": -0.2}, "spread_in_decades": 3.2}, {"celsius": 600, "log10_per_second": {"r²SCAN+rVV10": 1.8, "HSE06-D3(BJ)": 2.6, "rev-vdW-DF2": 0.7, "RPBE": -3.8, "ωB97M-V": 0.1}, "spread_in_decades": 2.5}, {"celsius": 800, "log10_per_second": {"r²SCAN+rVV10": 1.8, "HSE06-D3(BJ)": 2.5, "rev-vdW-DF2": 0.9, "RPBE": -2.8, "ωB97M-V": 0.4}, "spread_in_decades": 2.1}, {"celsius": 1000, "log10_per_second": {"r²SCAN+rVV10": 1.8, "HSE06-D3(BJ)": 2.4, "rev-vdW-DF2": 1.1, "RPBE": -2.1, "ωB97M-V": 0.7}, "spread_in_decades": 1.7}]}, {"of": "From the path's start over the saddle. The molecule can desorb instead, so this doesn't rank gases by how readily they react.", "rates": [{"celsius": 400, "log10_per_second": {"r²SCAN+rVV10": 9.3, "HSE06-D3(BJ)": 8.1, "rev-vdW-DF2": 8.6, "RPBE": null, "ωB97M-V": 8.0}, "spread_in_decades": 1.3}, {"celsius": 600, "log10_per_second": {"r²SCAN+rVV10": 10.0, "HSE06-D3(BJ)": 9.1, "rev-vdW-DF2": 9.5, "RPBE": null, "ωB97M-V": 9.0}, "spread_in_decades": 1.0}, {"celsius": 800, "log10_per_second": {"r²SCAN+rVV10": 10.4, "HSE06-D3(BJ)": 9.7, "rev-vdW-DF2": 10.0, "RPBE": null, "ωB97M-V": 9.6}, "spread_in_decades": 0.8}, {"celsius": 1000, "log10_per_second": {"r²SCAN+rVV10": 10.7, "HSE06-D3(BJ)": 10.1, "rev-vdW-DF2": 10.3, "RPBE": null, "ωB97M-V": 10.0}, "spread_in_decades": 0.7}]}, {"of": "Backwards from the path's end over the saddle.", "rates": [{"celsius": 400, "log10_per_second": {"r²SCAN+rVV10": 0.1, "HSE06-D3(BJ)": 0.1, "rev-vdW-DF2": 0.9, "RPBE": -0.3, "ωB97M-V": -0.5}, "spread_in_decades": 1.4}, {"celsius": 600, "log10_per_second": {"r²SCAN+rVV10": 3.0, "HSE06-D3(BJ)": 3.0, "rev-vdW-DF2": 3.7, "RPBE": 2.7, "ωB97M-V": 2.6}, "spread_in_decades": 1.1}, {"celsius": 800, "log10_per_second": {"r²SCAN+rVV10": 4.9, "HSE06-D3(BJ)": 4.9, "rev-vdW-DF2": 5.4, "RPBE": 4.7, "ωB97M-V": 4.5}, "spread_in_decades": 0.9}, {"celsius": 1000, "log10_per_second": {"r²SCAN+rVV10": 6.2, "HSE06-D3(BJ)": 6.2, "rev-vdW-DF2": 6.6, "RPBE": 6.0, "ωB97M-V": 5.9}, "spread_in_decades": 0.7}]}]}, "states": {"about": "All of these are r²SCAN+rVV10's, unless a key names another method. An atom's number is its place in the cell, and a bonded neighbour is any atom within about 1.3 times the sum of the covalent radii, which at a saddle can be a mere contact. Energies count from the surface before the step, with any arriving gas far away. An imaginary wavenumber is from DFT's curvature along a direction that the optimiser's model gave, so its size is a lower limit. Stiff vibrations are the harmonic ones above 1300 cm⁻¹, of the atoms around the reacting bonds alone. Bader's charges are left out where their basins were doubtful, and on a slab with covalent bonds between like atoms, where their signs can mislead. Löwdin's are on another scale, and are too positive by the electrons that their orbitals miss, as their mean shows. A slab's gap and edges are those of the whole thin slab at its k-points, surface states and underside included, so they aren't the material's own. Those points omit Γ, so they can overstate even the slab's gap, and serve only to compare states. Where a molecule has no bound empty level, its LUMO is a state of its box. The dipole is the whole cell's, and is positive where its positive end is on top.", "in_order": [{"state": "the surface before the step", "is": "a minimum", "lengths_Å": {"Si11–H159": 1.49}, "stiff_vibrations_per_cm": [2153, 2160], "bonded_neighbours_Å": {"Si11": "H159 1.49, C23 1.97, Si27 2.40, Si12 2.43", "H159": "Si11 1.49"}, "loewdin_charges_e": {"Si11": 0.41, "H159": -0.06, "mean of all atoms": 0.04}, "gap_eV": {"r²SCAN+rVV10": 1.84, "HSE06-D3(BJ)": 2.3}, "band_edges_from_the_vacuum_eV": {"r²SCAN+rVV10": {"highest_filled": -5.36, "lowest_empty": -3.52}, "HSE06-D3(BJ)": {"highest_filled": -5.61, "lowest_empty": -3.31}}, "dipole_e_Å": 0.21}, {"state": "the arriving gas", "is": "a molecule of SiCl₂", "bonded_neighbours_Å": {"Si161": "Cl162 2.08, Cl163 2.08"}, "loewdin_charges_e": {"Si161": 0.6, "mean of all atoms": 0.06}, "homo_lumo_gap_eV": {"r²SCAN+rVV10": 3.3, "HSE06-D3(BJ)": 4.12}}, {"state": "the path's start", "is": "a minimum", "energy_eV": -0.57, "lengths_Å": {"Si161–Si11": 2.86, "Si161–H159": 2.11, "Si11–H159": 1.52}, "stiff_vibrations_per_cm": [1963, 2160], "bonded_neighbours_Å": {"Si11": "H159 1.52, C23 1.96, Si27 2.40, Si12 2.44, Si161 2.86", "H159": "Si11 1.52", "Si161": "Cl163 2.10, Cl162 2.10, Si11 2.86, Si10 2.86"}, "loewdin_charges_e": {"Si11": 0.43, "H159": -0.04, "Si161": 0.52, "mean of all atoms": 0.04}, "gap_eV": {"r²SCAN+rVV10": 1.75, "HSE06-D3(BJ)": 2.21}, "dipole_e_Å": -0.05, "other_bonds_since_the_reactants": "Si10–Si161 formed"}, {"state": "the saddle", "is": "a saddle", "energy_eV": -0.16, "lengths_Å": {"Si161–Si11": 2.36, "Si161–H159": 1.65, "Si11–H159": 1.84}, "angles_deg": {"H159–Si11–Si161": 44, "Si11–H159–Si161": 85}, "imaginary_wavenumber_per_cm": 313, "stiff_vibrations_per_cm": [1536, 2156], "bonded_neighbours_Å": {"Si11": "H159 1.84, C23 1.96, Si161 2.36, Si27 2.41, Si12 2.46", "H159": "Si161 1.65, Si11 1.84", "Si161": "H159 1.65, Cl163 2.07, Cl162 2.08, Si11 2.36"}, "loewdin_charges_e": {"Si11": 0.44, "H159": -0.02, "Si161": 0.53, "mean of all atoms": 0.04}, "gap_eV": {"r²SCAN+rVV10": 1.72, "HSE06-D3(BJ)": 2.17}, "dipole_e_Å": 0.0}, {"state": "the path's end", "is": "a minimum", "energy_eV": -1.94, "lengths_Å": {"Si161–Si11": 2.34, "Si161–H159": 1.48, "Si11–H159": 3.23}, "stiff_vibrations_per_cm": [2152, 2224], "bonded_neighbours_Å": {"Si11": "C23 1.97, Si161 2.34, Si27 2.42, Si12 2.43", "H159": "Si161 1.48", "Si161": "H159 1.48, Cl163 2.06, Cl162 2.06, Si11 2.34"}, "loewdin_charges_e": {"Si11": 0.25, "H159": -0.08, "Si161": 0.78, "mean of all atoms": 0.04}, "gap_eV": {"r²SCAN+rVV10": 1.84, "HSE06-D3(BJ)": 2.3}, "dipole_e_Å": 0.03}]}, "structures": {"about": "Positions in Å of the reacting groups and the atoms that hold them, with the vacuum along +z. The slab is periodic in its plane, so two bonded atoms may be printed a cell apart. The minima and saddles are r²SCAN+rVV10's.", "the path's start": "Si10 3.15 7.66 14.93; Si11 8.31 7.36 14.59; Si12 10.71 7.62 14.88; C23 7.90 5.77 13.51; Si27 7.76 9.54 13.74; H159 7.89 7.13 16.04; Si161 5.81 7.49 15.98; Cl162 6.06 9.25 17.10; Cl163 5.71 6.02 17.48", "the saddle": "Si10 3.16 7.65 14.97; Si11 8.20 7.37 14.55; Si12 10.63 7.59 14.88; C23 7.89 5.76 13.48; Si27 7.75 9.58 13.71; H159 8.16 7.67 16.37; Si161 6.53 7.43 16.21; Cl162 6.00 9.32 16.88; Cl163 6.30 6.17 17.84", "the path's end": "Si10 3.16 7.69 14.98; Si11 8.29 7.32 14.62; Si12 10.69 7.62 14.87; C23 7.90 5.75 13.49; Si27 7.75 9.51 13.75; H159 8.74 6.08 17.56; Si161 7.80 7.00 16.88; Cl162 8.08 8.84 17.77; Cl163 5.91 6.34 17.32"}, "run_times": ["relaxations with the learned potential PET-MAD and D3(BJ) (160 atoms): 36 s on 8 vCPUs (AMD EPYC).", "search for the step's paths with the learned potential PET-MAD and D3(BJ) (163 atoms): 2,537 s on 16 vCPUs (AMD EPYC).", "r²SCAN+rVV10 relaxation in our DFT code, with the learned potential PET-MAD choosing the steps, 4 runs (160 to 163 atoms): 51 to 87 s each on 16 vCPUs (AMD EPYC).", "r²SCAN+rVV10 single point in our DFT code, with a search for lower electronic states, 7 runs (160 to 163 atoms): 89 to 255 s each on 16 vCPUs (AMD EPYC, Intel Xeon).", "r²SCAN+rVV10 relaxation of a molecule in our DFT code, with the learned potential PET-MAD choosing the steps (3 atoms): 15 s on 8 vCPUs (AMD EPYC).", "r²SCAN+rVV10 single point of a molecule in our DFT code, with a search for lower electronic states (3 atoms): 24 s on 8 vCPUs (AMD EPYC).", "r²SCAN+rVV10 search for saddles and their ends in our DFT code, with the learned potential PET-MAD choosing the steps (163 atoms): 1,247 s on 16 vCPUs (AMD EPYC).", "rev-vdW-DF2 single point of a molecule in our DFT code, with a search for lower electronic states (3 atoms): 11 s on 8 vCPUs (AMD EPYC).", "RPBE single point of a molecule in our DFT code, with a search for lower electronic states (3 atoms): 6 s on 8 vCPUs (AMD EPYC).", "HSE06-D3(BJ) single point of a molecule in our DFT code, with a search for lower electronic states (3 atoms): 16 s on 8 vCPUs (AMD EPYC).", "ωB97M-V single point of a molecule in our DFT code, with a search for lower electronic states (3 atoms): 31 s on 8 vCPUs (AMD EPYC).", "rev-vdW-DF2 single point in our DFT code, with a search for lower electronic states (160 atoms): 76 s on 16 vCPUs (AMD EPYC).", "RPBE single point in our DFT code, with a search for lower electronic states (160 atoms): 45 s on 16 vCPUs (AMD EPYC).", "HSE06-D3(BJ) single point in our DFT code, with a search for lower electronic states (160 atoms): 24 s on one H200.", "ωB97M-V single point in our DFT code, with a search for lower electronic states (160 atoms): 63 s on one H200.", "rev-vdW-DF2 single points on 3 structures in our DFT code, with a search for lower electronic states (163 atoms): 330 s on 16 vCPUs (AMD EPYC).", "RPBE single points on 3 structures in our DFT code, with a search for lower electronic states (163 atoms): 214 s on 16 vCPUs (AMD EPYC).", "HSE06-D3(BJ) single points on 3 structures in our DFT code, with a search for lower electronic states (163 atoms): 78 s on one H200.", "ωB97M-V single points on 3 structures in our DFT code, with a search for lower electronic states (163 atoms): 225 s on one H100.", "r²SCAN+rVV10 force constants by finite differences in our DFT code, 4 runs (160 to 163 atoms): 414 to 888 s each on 16 vCPUs (AMD EPYC).", "r²SCAN+rVV10 force constants by finite differences in our DFT code (3 atoms): 42 s on 8 vCPUs (AMD EPYC)."]}